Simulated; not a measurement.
{"material": "amorphous Co₇₄B₁₉P₇", "nominal_atomic_percent": {"B": 19.0, "Co": 74.0, "P": 7.0}, "how_its_cells_were_made": "The learned potential PET-OMat-S 1.0 cooled 4 melts of about 100 atoms (starting temperature 2400 to 2500 K) at 67 to 69 K/ps, with its pressure corrected to DFT's, to 45% of their starting temperature, and then to 300 K in a few ps. VASP, in r²SCAN at one k-point, with collinear spin from a ferromagnetic start, then relaxed each glass's atoms and volume at 0 K. So fast a quench leaves more disorder than a real glass has, and the composition may really crystallise or unmix.", "cell": "Number 4 of 4. One cell's values scatter about the glass's.", "atoms_in_the_cell": {"B": 19, "Co": 74, "P": 7}, "structure": {"method": "A learned potential's quench, relaxed in r²SCAN by VASP.", "cubic_cell_side_angstrom": 9.938, "positions_angstrom": {"B": [[2.57, 1.28, 0.53], [4.39, 4.72, 8.56], [2.18, 8.68, 8.07], [0.36, 6.26, 2.28], [0.19, 6.23, 4.04], [9.19, 7.18, 8.47], [9.59, 5.74, 9.36], [8.21, 8.35, 2.83], [0.75, 3.65, 7.35], [5.37, 0.52, 3.41], [4.93, 3.53, 5.77], [3.06, 2.08, 2.35], [7.54, 9.9, 7.99], [2.58, 8.82, 4.1], [6.91, 5.78, 1.64], [7.45, 7.48, 1.52], [3.24, 9.4, 0.91], [6.8, 9.76, 6.34], [9.59, 8.54, 5.16]], "Co": [[7.6, 1.15, 9.75], [3.48, 0.83, 4.15], [1.5, 9.29, 9.9], [9.27, 9.28, 8.83], [3.06, 3.32, 5.18], [8.95, 2.43, 4.28], [3.64, 8.05, 9.31], [5.13, 4.8, 1.95], [5.04, 2.63, 3.42], [5.31, 9.06, 4.98], [0.35, 8.1, 7.08], [1.4, 6.99, 9.17], [8.74, 2.7, 1.33], [8.81, 0.01, 3.82], [3.43, 0.55, 8.71], [4.88, 4.89, 4.27], [1.09, 0.07, 4.82], [2.01, 0.27, 2.32], [5.49, 7.18, 0.9], [1.39, 2.81, 1.28], [1.28, 5.21, 0.87], [7.66, 7.94, 7.31], [3.7, 3.16, 0.19], [8.39, 6.4, 3.04], [1.81, 2.35, 8.6], [7.2, 8.71, 9.73], [7.16, 1.45, 2.5], [5.44, 1.94, 8.94], [5.52, 9.32, 7.82], [3.16, 9.21, 6.26], [1.4, 7.51, 5.12], [8.69, 3.59, 6.65], [9.5, 7.42, 0.8], [2.01, 5.83, 3.43], [2.64, 6.96, 7.19], [3.86, 2.98, 7.58], [7.86, 5.52, 7.57], [5.96, 4.76, 9.77], [4.25, 5.25, 6.6], [4.52, 0.97, 1.54], [6.75, 3.33, 5.15], [3.59, 5.78, 0.23], [1.51, 2.41, 3.73], [3.76, 7.14, 4.75], [7.55, 6.47, 9.56], [0.08, 4.25, 2.84], [2.17, 7.55, 1.49], [0.39, 5.63, 7.41], [5.97, 7.0, 3.31], [7.2, 4.05, 2.87], [8.95, 6.57, 5.62], [2.34, 4.73, 8.49], [4.96, 1.45, 6.0], [4.07, 8.74, 2.74], [9.24, 1.77, 8.02], [8.68, 4.96, 1.03], [0.6, 4.4, 5.21], [8.87, 9.66, 1.36], [6.12, 2.81, 1.06], [0.06, 3.81, 9.24], [1.14, 0.32, 7.51], [7.5, 8.28, 4.81], [0.41, 8.19, 3.05], [3.04, 4.05, 2.46], [7.71, 3.38, 9.1], [6.4, 6.22, 5.69], [6.92, 1.02, 4.74], [7.05, 1.77, 7.2], [0.23, 1.25, 0.07], [6.14, 3.97, 7.4], [6.45, 9.18, 2.2], [8.84, 0.14, 6.28], [5.46, 6.6, 8.36], [0.7, 2.17, 6.04]], "P": [[5.19, 9.41, 0.12], [4.77, 7.59, 6.63], [2.37, 5.48, 5.63], [8.37, 4.71, 4.64], [2.72, 1.42, 6.39], [3.89, 6.51, 2.57], [0.03, 1.29, 2.55]]}}, "density": {"method": "The volume that VASP's r²SCAN gave after the learned potential's quench.", "known_error": "Against 31 measured amorphous metals it was 3% high on average, and its root-mean-square error in a change was 9%.", "g_per_cm3": 8.09}}